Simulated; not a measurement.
{"formula": "Y3CSe", "space_group": "C2/c", "property": "orbital make-up of the electronic states", "method": {"name": "r²SCAN, with Löwdin's projections of the states", "program": "our DFT code", "known_error": "In our tests on 61 crystals, our DFT code and VASP agreed within 0.05 eV on a centre and 1 point on a share nine times in ten, but another choice of orbitals often changes a share by 10 to 60% of itself, and typically moves a centre by 0.1 eV, or by 0.3 for an early metal's d and 0.7 for a metal's p."}, "notes": ["Our DFT code projects the states on free atoms' orbitals, made orthogonal by Löwdin's method, and our own script averages over energy, so counts and shares are approximate.", "A shell's centre is the mean energy of the middle 80% of its filled states, over all its element's atoms, and its marks are the means around their 10% and 90% points. Its count includes its share of the bonds, so a formally empty shell has one too.", "Energies are from the Fermi level, and states are counted down to −17 eV. A shell may have gaps between its marks, so its centre is a mean and needn't be a level. Weight in a distant band can pull a mark far out, and the centre too.", "Densities of states are of both spins, and are converged to about 5%, except beside narrow peaks and in dips. Those at the Fermi level are averaged over about 0.1 eV, so beside a steep edge they take in its tail.", "The rest of the states lies in shells that aren't named, such as most elements' outer s, or in no orbital, as between the atoms. Most metals' empty p shells aren't projected on, so their neighbours' counts and shares take in part of that weight.", "The d shell of Y is wide enough to take in part of the neighbours' states, so its weight in the filled states and at the Fermi level can be too high.", "These states are calculated without spin–orbit coupling, which would split Se 4p."], "caution": "The crystal's structure or ground state is in some doubt; see the notes after the results.", "values": {"filled_shells": {"Y 4d": {"electrons_per_atom": 1.9, "centre_eV": -2.37, "lower_mark_eV": null, "upper_mark_eV": -0.3}, "C 2p": {"electrons_per_atom": 3.4, "centre_eV": -2.14, "lower_mark_eV": -2.9, "upper_mark_eV": -1.6}, "Se 4p": {"electrons_per_atom": 4.6, "centre_eV": -4.58, "lower_mark_eV": -5.4, "upper_mark_eV": -3.1}}, "states_at_the_fermi_level_per_eV_per_atom": 0.4, "mean_states_per_eV_per_atom_in_ranges_from_the_fermi_level": {"−1.5 to 0 eV": 0.38, "−0.3 to 0 eV": 0.45, "0 to 0.3 eV": 0.52, "0 to 1.5 eV": 0.55}, "shares_at_the_fermi_level_percent": {"Y 4d": 88, "C 2p": 3, "Se 4p": 2, "the rest": 7}, "states_at_the_fermi_level_per_eV_per_atom_of_its_element": {"Y 4d": 0.58, "C 2p": 0.067, "Se 4p": 0.043}}, "structure": {"cell": {"a": 13.036, "b": 11.334, "c": 6.505, "beta": 98.37}, "sites": [["Y", "8f", 0.104, 0.0819, 0.1103], ["Y", "8f", 0.103, 0.2381, 0.6107], ["Y", "8f", 0.111, 0.3983, 0.1316], ["C", "4e", 0, 0.252, 0.25], ["C", "4e", 0, 0.921, 0.25], ["Se", "8f", 0.2459, 0.4179, 0.5133]], "relaxed_in": "r²SCAN", "starting_structure": "a calculated one from the Alexandria database"}, "ground_state": {"method": "r²SCAN", "program": "our DFT code", "energy_above_hull_meV_per_atom": 54, "magnetic_order": "ferromagnetic"}, "notes_on_the_results": {"notes": ["Part of Y 4d lies far down, among the s bands, which pull its lower mark down to −8.0 eV, so that isn't given as a value.", "Within 1.5 eV of the Fermi level the density of states, per eV and atom and averaged over about 0.1 eV, is highest (0.60) at −0.50 eV. Within 1.5 eV of the Fermi level it is lowest (0.19) at −1.10 eV.", "The remaining notes are on the crystal's structure and ground state.", "DFT often gives a metal weak moments that the real one lacks, so this one's may not be real."]}, "run_times": {"this_property": ["Our DFT code, r²SCAN single point with density of states (20 atoms, 96 k-points, 640-point k-mesh for the density of states, spin-polarised): 2.2 min on 16 vCPUs (AMD EPYC)."]}}